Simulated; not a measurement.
{"formula": "ZnScVO4", "space_group": "C2/m", "property": "refractive index and optical absorption", "method": {"name": "r²SCAN+U by independent particles, moved to HSE06's gap, without excitons, local fields, phonons or spin–orbit coupling", "program": "dft", "known_error": "We have no test on magnets, and in our tests on 54 other crystals with direct gaps over 1.2 eV, it missed the refractive index measured below the gap by 3% on average."}, "notes": ["In a magnet one shift for all transitions is crude, and those within an ion's own shell, which colour many such crystals, are missing.", "The onsets share the error of HSE06's gap. In our tests on seven magnetic oxides of Ti or V, HSE06's gap was 0.9 to 2.2 eV wider than the measured one.", "The remaining notes are on the crystal's structure and ground state.", "In our tests on oxides, the gap in r²SCAN with a U missed measured ones by 0.5 eV on average, and was about as often too wide as too narrow.", "r²SCAN+U can choose the wrong magnetic order, or give one to a crystal that really has none.", "With a U, an order of the d orbitals can distort a crystal far more than it really does."], "values": {"refractive_index_at_long_wavelengths": 2.03, "electronic_permittivity": 4.11, "refractive_index_at_589_nm": 2.08, "refractive_index_at_589_nm_by_polarisation": {"along c": 2.06, "along b": 2.07, "perpendicular to the bc plane": 2.1}, "birefringence_at_long_wavelengths": 0.034, "birefringence_at_589_nm": 0.041, "abbe_number": 24, "onset_of_direct_absorption_at_1_per_μm_eV": 2.94, "onset_above_band_gap_eV": 0.32, "onset_of_direct_absorption_at_10_per_μm_eV": 4.74, "direct_absorption_at_589_nm_per_μm": 0, "efficiency_of_an_ideal_solar_cell_0.5_μm_thick_by_direct_absorption_percent": 3.2}, "structure": {"cell": {"a": 10.495, "b": 5.975, "c": 6.16, "beta": 125.52}, "sites": [["Zn", "4i", 0.3753, 0, 0.6229], ["Sc", "2a", 0, 0, 0], ["Sc", "2c", 0, 0, 0.5], ["V", "4e", 0.25, 0.25, 0], ["O", "4i", 0.2441, 0, 0.2268], ["O", "4i", 0.2455, 0, 0.7694], ["O", "8j", 0.0157, 0.2362, 0.7647]], "relaxed_in": "r²SCAN+U (U = 1 eV on V)", "starting_structure": "a calculated one from the Alexandria database"}, "ground_state": {"method": "r²SCAN+U", "program": "dft", "energy_above_hull_meV_per_atom": 30, "magnetic_order": "antiferromagnetic"}, "notes_on_the_results": {"notes": ["Every transition is moved up by 1.42 eV, which makes the least direct gap 2.88 eV, as in HSE06. The band gap in HSE06 is 2.61 eV, and without phonons nothing is absorbed between the two.", "The transition across r²SCAN+U's least direct gap is forbidden or nearly so: its Kane energy 2|p|²/m is under 0.01 eV. The first transition at that point whose mean Kane energy is 1 eV or more lies 2.91 eV higher.", "The polarisations' onsets lie close together: their spread, from where one reaches 1 per μm to where all do, is 0.06 eV.", "Up to 10 eV, the mean ε₂, smoothed, has 5 peaks, of which the lowest in energy and the most prominent are 0.33 at 3.1 eV, 1.3 at 5.0 eV, 2.3 at 5.7 eV and 5.3 at 8.8 eV.", "Sunlight (AM1.5G) offers 4.9 mA/cm² above the band gap of 2.61 eV, of which a film 500 nm thick on a mirror, with no reflection at its front, absorbs 1.5 by direct transitions. With only the radiative loss of a perfect absorber with that gap, a film's efficiency would be 3.2%.", "The remaining notes are on the crystal's structure and ground state.", "The crystal's structure is within 0.1 Å of space group Imma.", "The crystal's relaxation began in space group Imma with 14 atoms in the primitive cell, and didn't keep that symmetry."]}, "run_times": {"this_property": ["HSE06 single point with band energies (28 atoms, 24 k-points, bands at 4 k-points, spin-polarised): 2.8 min on 16 vCPUs (AMD EPYC).", "r²SCAN+U single point with independent-particle optics, 2 runs (28 atoms, 144 k-points, spin-polarised): 2.0 min (1 k-point for the optics, 75 empty bands) and 32 min (113 empty bands) on 16 vCPUs (AMD EPYC).", "Together these used 9.7 vCPU-hours."]}}